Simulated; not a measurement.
{"formula": "La12InGe5", "space_group": "Immm", "property": "magnetic ground state among collinear orders", "method": {"name": "r²SCAN", "program": "dft", "known_error": "On metals with no moment on V to Ni or in an f shell in our tests, it told rightly whether a magnet has a net moment or is an antiferromagnet in 4 of 7, gave moments to 7 of 18 that have no magnetic order, and made weak magnets' moments several times too large. Its competing phases and elements may have used any of our builds. Put on one zero, their energies agreed within 0.13 meV per atom in nine of ten, but about one magnetic run in fifty ended in another state."}, "notes": ["The moments are spins alone, and a site's is that within a sphere whose radius is about 0.4 of its atom's shortest bond.", "A label such as La1 counts that element's sites, in the structure's order."], "caution": "Some of these results are doubtful; see the notes after them.", "structure": {"cell": {"a": 9.973, "b": 10.361, "c": 10.955}, "sites": [["La", "8l", 0, 0.1975, 0.2657], ["La", "8m", 0.2913, 0, 0.1787], ["La", "8n", 0.2337, 0.3197, 0], ["In", "2a", 0, 0, 0], ["Ge", "2c", 0.5, 0.5, 0], ["Ge", "4h", 0, 0.3738, 0.5], ["Ge", "4j", 0.5, 0, 0.3846]], "relaxed_in": "r²SCAN", "starting_structure": "a calculated one from the Alexandria database"}, "values": {"magnetic_order": "antiferromagnetic", "kind_of_order_is_decided_in_this_method": false, "net_moment_μB_per_formula_unit": 0.0, "site_moments_μB": {"La1": [0.18, -0.18], "La2": [0.07, -0.07]}, "list_of_orders": [{"order": "the ground state's order (spins opposed in all of the La1–La1 pairs at 5.12 Å)", "energy_meV_per_magnetic_atom": -1.6}, {"order": "parallel spins (0.1 μB on La)", "energy_meV_per_magnetic_atom": 0}, {"order": "no moments", "energy_meV_per_magnetic_atom": 9.0}]}, "ground_state": {"method": "r²SCAN", "program": "dft", "energy_above_hull_meV_per_atom": 74}, "notes_on_the_results": {"notes": ["By their coarse meshes of k-points, the list's energies can be several meV off.", "The magnetic order is undecided, since the lowest states are too close to rank with confidence. One of them has a net moment of 2.5 μB per formula unit, and the values are for another. Spins are parallel out to 4.09 Å, and opposed in all of the La1–La1 pairs at 5.12 Å and in all at 5.13 Å. The spins form alternating (101) layers, 3.5 to 3.9 Å apart. Only some starts reach its moments, and DFT often gives such a metal moments that the real one lacks, so this one's may not be real.", "This is the lowest state found from ten collinear starts. The list's distances and energies, per magnetic atom, are from rougher runs with fewer k-points, on the structure relaxed from parallel spins. With the full k-points, and relaxed only where that promised a gain, this state lies 0.9 meV per magnetic atom below parallel spins. Relaxing this order promised next to no gain, so its structure is the one to which the parallel start relaxed. The atoms that count as magnetic here are 1/3 of the La."]}}